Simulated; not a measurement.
{"material": "amorphous SiO₂/largely crystalline HfO₂ with an oxide layer of 75% Ca and 25% Na", "family": "dipole layers between amorphous silica and largely crystalline hafnia", "design": {"dopant": "Ca", "codopant": "Na", "share": 25}, "added_cations_1e14_per_cm2": {"Ca": 5.44, "Na": 1.81}, "method": "Learned potentials made this structure. NEP89 quenched the two films, and PET-MAD relaxed them, and then, with every mass set to 25 u, melted the middle of the stack at 5000 K, held it at 3200 K for 4.5 ps, cooled it to 1400 K in 9 ps and then to 100 K, and relaxed it. r²SCAN at 500 eV (PAW, Γ point, dipole correction) then relaxed it for up to 12 steps, towards 0.12 eV/Å. Atoms tagged 0 stayed where the potentials put them, and those tagged 2 moved as one body. The undoped stacks' and crystalline oxides' values were calculated beforehand in the DFT code, with the same PAW files. A threshold shift is the vacuum step of a blank, which is the same stack with a layer of HfO₂, less this stack's.", "check_against_measurements": "This method missed its check: for six elements, differences between mean shifts were 0.32 V off, where 0.25 was allowed and predicting no change gives 0.44. That supports a large change's direction, and not its size. The other quantities are unchecked. No measured shift was compared for Ca. No measured shift was compared for Na.", "limits": "There is no silicon channel, gate metal or fixed charge, and the layer was put at the interface by hand. The potentials have no explicit long-range electrostatics. PET-MAD's energies favour large dipoles more than r²SCAN's do, so it probably exaggerates differences between layers. The slab's free faces can set its gap. The melt's height is fixed by an assumed volume for each oxide, which the added thickness mostly repeats.", "note": "This is one small glass. Its step scatters from glass to glass by 0.6 to 1.2 V, depending on the layer, so only the mean of many is a prediction. A state's shares are as the DFT code divides it among the atoms, and another division would give other shares.", "zero_of_the_shifts": "The blank only adds HfO₂ to HfO₂, which should shift nothing, yet its vacuum step lies 0.26 ± 0.05 V from that of the stack with no layer, for an unknown cause. So the zero of these shifts is unsure by about that much, and those from the blank were mostly more negative than the measured ones.", "threshold_shift_of_all_cells_V": {"mean": -1.138, "standard_error": 0.086, "cells": 128, "mean_from_the_stack_with_no_layer": -0.874}, "r2SCAN": {"vacuum_step_hafnia_less_silica_eV": -0.448, "slab_gap_eV": 4.406, "highest_filled_state_shares": {"O": 0.92, "Si": 0.0, "Hf": 0.04, "Na": 0.02, "Ca": 0.01}, "lowest_empty_state_shares": {"O": 0.4, "Si": 0.0, "Hf": 0.6, "Na": 0.0, "Ca": 0.0}, "threshold_shift_V": -1.374, "largest_force_left_eV_per_angstrom": 0.132, "dopants": {"Ca": {"effective_coordination_number": 4.82, "oxygen_bond_angstrom": 2.332, "share_of_its_oxygens_on_Si": 0.6, "share_of_its_oxygens_on_Hf": 0.52}, "Na": {"effective_coordination_number": 3.64, "oxygen_bond_angstrom": 2.389, "share_of_its_oxygens_on_Si": 0.57, "share_of_its_oxygens_on_Hf": 0.43}}, "Si_O_Si_bridges": 42, "oxygens_on_one_Si": 12, "O_O_bonds": 0}, "structure_from_the_learned_potentials": {"cell_angstrom": [10.5, 10.5, 28.0], "elements": "O O Si O O O O O O Si Si Si Si O O Si O Si O O O Si Si O O Si O O Si O O O O Si O Si Si O O Si O O O O O O O O Si O O O Si O O O O Si Si Si Si O Si Si O O O O O Si O O Hf O O Hf O Hf Hf O O O Hf Hf O O Hf O Hf O Hf O O O Hf O Hf O O O O O Hf O O O O O O O O O O O O O O O O Hf O O Hf Hf O O O Hf O O Hf Hf O O O Hf O O Hf Hf O Hf Hf Hf O O O Na Ca Ca Ca O O Ca Ca Ca O Na O", "tags": "110010010100100011101110111010101001111001101001011001010110000100111010212121212121211122222212111112212222111211112111111211222211222212212122111111111111111", "positions_angstrom": [[7.505, 0.817, 14.575], [4.404, 8.653, 9.822], [0.344, 5.976, 6.147], [9.718, 9.804, 5.336], [3.384, 4.194, 10.077], [4.152, 6.838, 7.834], [7.251, 0.693, 5.22], [1.276, 2.146, 10.492], [0.529, 8.757, 7.454], [5.097, 7.732, 11.064], [0.458, 9.596, 8.826], [3.5, 6.407, 6.407], [3.666, 4.954, 11.511], [6.832, 5.11, 6.697], [0.654, 3.058, 7.879], [5.507, 4.121, 6.565], [6.878, 0.015, 9.732], [9.287, 8.731, 11.081], [7.89, 5.572, 9.074], [6.113, 8.684, 7.84], [2.961, 2.098, 8.513], [4.152, 3.015, 9.211], [7.759, 6.27, 10.537], [4.323, 5.068, 5.95], [2.226, 10.417, 11.599], [1.574, 8.917, 11.493], [7.654, 5.201, 11.676], [5.189, 3.599, 8.073], [1.381, 2.011, 8.862], [5.562, 2.706, 5.693], [6.539, 7.324, 10.438], [8.28, 10.356, 7.423], [7.103, 3.019, 13.516], [6.818, 10.139, 8.106], [4.544, 0.043, 5.303], [3.338, 1.448, 14.228], [7.494, 0.39, 11.234], [5.078, 8.749, 12.246], [9.56, 9.433, 9.644], [5.759, 1.071, 5.857], [3.595, 9.379, 7.454], [4.17, 6.431, 11.085], [4.864, 0.323, 17.178], [9.48, 6.137, 7.077], [3.066, 10.394, 14.374], [8.721, 3.647, 7.427], [3.735, 7.748, 5.445], [1.507, 8.811, 9.855], [0.486, 8.895, 5.82], [2.761, 2.078, 12.792], [9.104, 7.152, 10.879], [1.92, 6.02, 6.625], [4.563, 8.34, 8.258], [6.214, 0.82, 12.232], [1.916, 9.595, 5.375], [5.005, 2.13, 10.2], [0.292, 7.362, 5.251], [2.148, 6.538, 13.512], [6.397, 1.577, 13.724], [8.717, 0.44, 5.952], [3.476, 9.358, 5.826], [0.119, 4.393, 5.668], [10.071, 3.192, 6.662], [1.552, 1.41, 11.917], [9.642, 1.796, 5.95], [0.574, 0.648, 8.45], [0.057, 8.941, 12.067], [2.277, 7.881, 12.499], [8.444, 1.646, 11.479], [8.234, 5.179, 7.564], [8.066, 9.481, 11.793], [5.866, 0.78, 7.453], [6.562, 5.803, 21.254], [4.988, 2.774, 17.086], [4.814, 6.917, 20.963], [6.621, 1.601, 17.609], [6.561, 4.43, 22.726], [4.834, 4.181, 18.616], [1.315, 3.14, 22.354], [3.106, 5.603, 19.056], [3.064, 4.431, 22.724], [6.554, 3.062, 19.007], [8.314, 8.39, 22.349], [3.212, 1.563, 17.382], [1.316, 9.645, 20.767], [0.717, 2.965, 17.419], [8.187, 4.434, 18.613], [9.995, 8.352, 18.342], [3.062, 5.803, 21.251], [3.063, 9.68, 22.726], [10.064, 0.557, 21.25], [10.063, 4.433, 22.726], [3.064, 1.99, 22.78], [6.564, 7.24, 22.778], [1.341, 9.38, 18.532], [1.315, 4.394, 20.77], [9.144, 1.944, 13.715], [10.075, 5.213, 19.081], [4.763, 5.465, 17.001], [8.204, 0.202, 17.212], [3.328, 6.48, 14.64], [8.312, 4.395, 20.771], [8.314, 3.139, 22.353], [6.744, 8.331, 18.384], [10.064, 1.991, 22.778], [3.063, 7.239, 22.776], [4.814, 1.668, 20.963], [10.064, 7.242, 22.777], [10.076, 0.996, 15.299], [8.203, 5.775, 17.142], [8.434, 2.776, 17.412], [8.312, 9.644, 20.766], [6.498, 6.753, 15.14], [10.101, 0.365, 19.087], [4.701, 8.095, 16.931], [3.1, 0.272, 19.082], [8.313, 6.919, 20.962], [1.57, 8.2, 16.73], [6.517, 0.303, 19.171], [8.375, 9.444, 18.716], [0.709, 6.426, 14.246], [6.47, 5.582, 19.074], [9.985, 1.401, 17.204], [6.563, 0.554, 21.253], [3.061, 3.042, 18.736], [1.422, 0.334, 17.12], [10.063, 9.683, 22.719], [1.315, 8.39, 22.35], [4.813, 9.641, 20.768], [1.315, 1.671, 20.963], [6.374, 6.752, 17.035], [1.415, 4.356, 18.641], [4.814, 4.392, 20.768], [6.564, 1.99, 22.779], [6.564, 9.681, 22.724], [4.814, 8.387, 22.352], [1.573, 5.451, 16.953], [8.313, 1.67, 20.962], [3.063, 0.554, 21.254], [3.08, 6.886, 17.221], [1.313, 6.92, 20.961], [4.814, 9.38, 18.578], [10.063, 5.805, 21.254], [4.814, 3.138, 22.352], [9.842, 3.641, 14.188], [4.922, 1.775, 14.295], [3.042, 8.238, 18.822], [4.782, 8.521, 14.468], [1.092, 9.801, 14.995], [10.238, 6.74, 16.669], [5.39, 4.982, 14.399], [4.796, 4.258, 12.381], [0.283, 1.165, 12.805], [4.451, 0.141, 11.043], [6.637, 3.331, 11.308], [1.253, 4.048, 15.102], [2.706, 2.297, 15.468], [9.363, 5.538, 13.088], [2.323, 5.243, 12.461]]}, "structure_after_r2SCAN": {"cell_angstrom": [10.5, 10.5, 28.0], "elements": "O O Si O O O O O O Si Si Si Si O O Si O Si O O O Si Si O O Si O O Si O O O O Si O Si Si O O Si O O O O O O O O Si O O O Si O O O O Si Si Si Si O Si Si O O O O O Si O O Hf O O Hf O Hf Hf O O O Hf Hf O O Hf O Hf O Hf O O O Hf O Hf O O O O O Hf O O O O O O O O O O O O O O O O Hf O O Hf Hf O O O Hf O O Hf Hf O O O Hf O O Hf Hf O Hf Hf Hf O O O Na Ca Ca Ca O O Ca Ca Ca O Na O", "tags": "110010010100100011101110111010101001111001101001011001010110000100111010212121212121211122222212111112212222111211112111111211222211222212212122111111111111111", "positions_angstrom": [[7.256, 1.008, 14.819], [4.396, 8.668, 9.823], [0.344, 5.976, 6.147], [9.718, 9.804, 5.336], [3.36, 4.165, 9.906], [4.152, 6.838, 7.834], [7.251, 0.693, 5.22], [1.357, 2.269, 10.358], [0.529, 8.757, 7.454], [5.171, 7.706, 10.971], [0.458, 9.596, 8.826], [3.5, 6.407, 6.407], [3.714, 4.917, 11.312], [6.832, 5.11, 6.697], [0.654, 3.058, 7.879], [5.507, 4.121, 6.565], [6.865, -0.062, 9.733], [9.353, 8.702, 11.102], [7.935, 5.482, 9.116], [6.113, 8.684, 7.84], [2.993, 2.034, 8.362], [4.14, 2.93, 9.143], [7.758, 6.288, 10.531], [4.323, 5.068, 5.95], [2.215, 10.478, 11.439], [1.646, 8.933, 11.388], [7.466, 5.296, 11.717], [5.189, 3.599, 8.073], [1.428, 1.998, 8.77], [5.562, 2.706, 5.693], [6.593, 7.373, 10.265], [8.28, 10.356, 7.423], [7.237, 3.006, 13.329], [6.818, 10.139, 8.106], [4.544, 0.043, 5.303], [3.343, 1.487, 13.99], [7.545, 0.367, 11.176], [5.236, 8.642, 12.214], [9.584, 9.409, 9.66], [5.759, 1.071, 5.857], [3.595, 9.379, 7.454], [4.273, 6.388, 10.938], [5.152, -0.079, 16.675], [9.48, 6.137, 7.077], [3.282, 10.409, 13.966], [8.721, 3.647, 7.427], [3.735, 7.748, 5.445], [1.54, 8.776, 9.776], [0.486, 8.895, 5.82], [2.504, 2.197, 12.74], [9.113, 7.131, 10.899], [1.92, 6.02, 6.625], [4.563, 8.34, 8.258], [6.35, 0.716, 12.296], [1.916, 9.595, 5.375], [4.954, 2.036, 10.167], [0.292, 7.362, 5.251], [2.302, 6.56, 13.316], [6.386, 1.679, 13.66], [8.717, 0.44, 5.952], [3.476, 9.358, 5.826], [0.119, 4.393, 5.668], [10.071, 3.192, 6.662], [1.47, 1.442, 11.73], [9.642, 1.796, 5.95], [0.574, 0.648, 8.45], [0.166, 8.867, 12.041], [2.45, 7.948, 12.373], [8.384, 1.702, 11.232], [8.234, 5.179, 7.564], [8.187, 9.524, 11.825], [5.866, 0.78, 7.453], [6.941, 5.458, 20.776], [5.269, 2.382, 16.642], [5.192, 6.572, 20.485], [6.976, 1.226, 16.999], [6.94, 4.085, 22.248], [5.213, 3.838, 18.117], [1.693, 2.795, 21.876], [3.527, 5.294, 18.552], [3.443, 4.086, 22.247], [6.927, 2.73, 18.435], [8.692, 8.045, 21.872], [3.547, 1.234, 17.023], [1.694, 9.3, 20.289], [0.924, 2.608, 17.264], [8.577, 4.048, 18.126], [10.369, 8.013, 17.95], [3.441, 5.458, 20.774], [3.441, 9.335, 22.248], [10.442, 0.212, 20.772], [10.442, 4.088, 22.249], [3.442, 1.645, 22.303], [6.942, 6.895, 22.301], [1.712, 9.038, 18.101], [1.693, 4.049, 20.292], [9.228, 1.92, 13.566], [10.448, 4.961, 18.608], [5.202, 5.107, 16.444], [8.6, -0.204, 16.737], [3.52, 6.416, 14.392], [8.69, 4.05, 20.293], [8.692, 2.794, 21.876], [7.124, 7.96, 17.962], [10.442, 1.647, 22.3], [3.441, 6.894, 22.298], [5.192, 1.323, 20.486], [10.442, 6.898, 22.3], [10.286, 0.755, 14.849], [8.585, 5.358, 16.636], [8.781, 2.41, 16.885], [8.69, 9.299, 20.288], [7.051, 6.579, 14.727], [10.449, 0.012, 18.647], [5.112, 7.725, 16.505], [3.45, -0.063, 18.639], [8.691, 6.574, 20.484], [1.926, 7.889, 16.331], [6.881, -0.043, 18.659], [8.736, 9.095, 18.269], [0.862, 6.47, 14.03], [6.868, 5.234, 18.585], [10.325, 1.047, 16.81], [6.941, 0.209, 20.775], [3.428, 2.733, 18.333], [1.739, -0.004, 16.667], [10.441, 9.338, 22.242], [1.693, 8.045, 21.872], [5.191, 9.296, 20.291], [1.693, 1.326, 20.485], [6.796, 6.409, 16.627], [1.788, 4.056, 18.198], [5.193, 4.047, 20.29], [6.943, 1.645, 22.302], [6.942, 9.336, 22.247], [5.192, 8.042, 21.874], [1.949, 5.095, 16.463], [8.692, 1.326, 20.484], [3.441, 0.209, 20.776], [3.451, 6.563, 16.724], [1.691, 6.575, 20.483], [5.2, 9.037, 18.122], [10.441, 5.46, 20.776], [5.193, 2.794, 21.874], [10.03, 3.563, 13.902], [4.853, 2.049, 13.864], [3.426, 7.918, 18.354], [5.296, 8.625, 14.403], [1.374, 9.444, 14.646], [10.6, 6.402, 16.381], [5.721, 4.972, 13.957], [4.832, 4.15, 12.115], [0.085, 1.118, 12.348], [4.504, 0.08, 11.213], [6.717, 3.331, 11.046], [1.586, 3.983, 14.463], [2.766, 2.183, 15.312], [8.989, 5.61, 13.428], [2.402, 5.252, 12.28]]}, "run_times": ["melt and quench of 2 cells with the learned potential PET-MAD, 64 runs (159 atoms): 2,047 to 5,089 s each on 4 vCPUs (AMD EPYC, Intel Xeon).", "r²SCAN relaxation, 128 runs (159 atoms): 94 to 1,174 s each on 16 vCPUs (AMD EPYC, Intel Xeon).", "HSE06 single point, 4 runs (159 atoms): 416 to 817 s each on 16 vCPUs (AMD EPYC, Intel Xeon)."]}